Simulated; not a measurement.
{"formula": "Pb3P4O13", "space_group": "P-1", "property": "refractive index and optical absorption", "method": {"name": "r²SCAN by independent particles, moved to HSE06's gap, without excitons, local fields, phonons or spin–orbit coupling", "program": "dft", "known_error": "In our tests on 54 crystals with direct gaps over 1.2 eV, it missed the refractive index measured below the gap by 3% on average, while Abbe numbers were about a quarter too high, and absorption near the edge was often only half the measured."}, "notes": ["If p, d or f levels of Pb form a band edge, spin–orbit coupling mixes them, which can brighten a weak or forbidden transition, though not one that parity forbids, and can shrink the spread between polarisations.", "The onsets share the error of HSE06's gap. In our tests on 56 compounds of Tl, Pb or Bi, HSE06 without spin–orbit coupling missed the measured gap by 0.5 eV on average, and was usually too wide.", "Coordinates of k are in the reciprocal axes of the conventional cell.", "The remaining notes are on the crystal's structure and ground state.", "The gap in r²SCAN is typically 20 to 30% too narrow, by our tests.", "With spin–orbit coupling a gap in r²SCAN is usually too narrow, so it needn't be nearer the real one than the gap without."], "caution": "Some of these results are doubtful; see the notes after them.", "structure": {"cell": {"a": 7.371, "b": 7.857, "c": 10.224, "alpha": 102.07, "beta": 104.26, "gamma": 94.49}, "sites": [["Pb", "2i", 0.1933, 0.2307, 0.1495], ["Pb", "2i", 0.2542, 0.0218, 0.7707], ["Pb", "2i", 0.2934, 0.7729, 0.384], ["P", "2i", 0.1377, 0.4594, 0.8622], ["P", "2i", 0.1673, 0.1968, 0.4908], ["P", "2i", 0.3142, 0.8055, 0.0326], ["P", "2i", 0.3617, 0.5351, 0.6636], ["O", "2i", 0.0386, 0.1754, 0.582], ["O", "2i", 0.0374, 0.4849, 0.2182], ["O", "2i", 0.0745, 0.1483, 0.3353], ["O", "2i", 0.1165, 0.2832, 0.8952], ["O", "2i", 0.1574, 0.8872, 0.9465], ["O", "2i", 0.2279, 0.5982, 0.0054], ["O", "2i", 0.2353, 0.4083, 0.5239], ["O", "2i", 0.3001, 0.4632, 0.7841], ["O", "2i", 0.321, 0.7167, 0.6583], ["O", "2i", 0.3467, 0.1112, 0.5291], ["O", "2i", 0.3448, 0.8792, 0.1875], ["O", "2i", 0.4349, 0.4938, 0.3155], ["O", "2i", 0.4934, 0.8103, 0.9877]], "relaxed_in": "r²SCAN", "starting_structure": "a measured one from the Crystallography Open Database"}, "values": {"refractive_index_at_long_wavelengths": 1.83, "electronic_permittivity": 3.36, "refractive_index_at_589_nm": 1.86, "refractive_index_at_589_nm_by_polarisation": {"nearly perpendicular to the ac plane": 1.85, "at 21° from a": 1.86, "at 36° from c": 1.87}, "birefringence_at_long_wavelengths": 0.013, "birefringence_at_589_nm": 0.015, "abbe_number": 41, "onset_of_direct_absorption_at_1_per_μm_eV": 5.66, "onset_above_band_gap_eV": 0.2, "onset_of_direct_absorption_at_10_per_μm_eV": 6.06, "direct_absorption_at_589_nm_per_μm": 0, "efficiency_of_an_ideal_solar_cell_0.5_μm_thick_by_direct_absorption_percent": 0.0}, "ground_state": {"method": "r²SCAN", "program": "dft", "energy_above_hull_meV_per_atom": 0, "magnetic_order": "none"}, "notes_on_the_results": {"notes": ["Every transition is moved up by 0.83 eV, which makes the least direct gap 5.53 eV, as in HSE06. The band gap in HSE06 is 5.46 eV, and without phonons nothing is absorbed between the two.", "The transition across r²SCAN's least direct gap, at the zone-boundary point k = (0.5, 0.5, −0.5), is forbidden or nearly so: its Kane energy 2|p|²/m is under 0.01 eV. The first transition at that point whose mean Kane energy is 1 eV or more lies 0.60 eV higher.", "Some polarisation reaches 1 per μm at 5.63 eV, and at 5.84 eV all of them do, a spread of 0.21 eV. The first polarisation lies at 51° from a and the last at 40° from c, 88° apart.", "Up to 13 eV, the mean ε₂, smoothed by 0.1 eV, has a peak of 5.1 at 8.2 eV.", "Spin–orbit coupling, which is left out, narrows the least direct gap by 0.43 eV, and may move the onsets by as much.", "The remaining notes are on the crystal's structure and ground state.", "The ground state's band edges weren't searched for again with spin–orbit coupling, so its gap with that may be too wide."]}, "run_times": {"this_property": ["HSE06 single point with band energies (40 atoms, 12 k-points, bands at 8 k-points): 39 s on 16 vCPUs (AMD EPYC).", "r²SCAN single point with independent-particle optics (40 atoms, 40 k-points, 20-point k-mesh for the optics, 259 bands, k·p interpolation between the k-points): 56 s on 16 vCPUs (AMD EPYC).", "r²SCAN single point with independent-particle optics (40 atoms, 40 k-points, 1 k-point for the optics, 75 empty bands): 33 s on 16 vCPUs (AMD EPYC).", "Together these used 34 vCPU-minutes."]}}